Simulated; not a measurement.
{"formula": "TlZnScF6", "space_group": "Imma", "property": "electric field gradients and quadrupole couplings", "method": {"name": "r²SCAN", "program": "dft", "known_error": "In our tests on 74 crystals, 83 quadrupole couplings of various elements lay typically 10% from the measured ones, and within 25% four times in five, though small ones can be far off."}, "notes": ["The gradients are for atoms at rest. Vzz is the tensor's principal value of largest size. A coupling is the size of eQVzz/h, for the isotope's tabulated quadrupole moment Q (Stone, IAEA, INDC(NDS)-0833, 2021). A site's number counts its element's sites in the structure's order.", "Spin–orbit coupling is left out, which can move the gradients at and beside Tl. In our tests it moved some heavy elements' by next to nothing, and Bi's in Bi₂Se₃ by over half.", "We haven't compared a gradient at Tl with measurement, so the known error doesn't cover it.", "The remaining notes are on the crystal's structure and ground state.", "The gap of a halide in r²SCAN is typically 25 to 35% too narrow, by our tests.", "With spin–orbit coupling a gap in r²SCAN is usually too narrow, so it needn't be nearer the real one than the gap without."], "caution": "Some of these results are doubtful; see the notes after them.", "structure": {"cell": {"a": 7.338, "b": 7.644, "c": 10.749}, "sites": [["Tl", "4e", 0, 0.25, 0.5505], ["Zn", "4c", 0.25, 0.25, 0.25], ["Sc", "4a", 0, 0, 0], ["F", "4e", 0, 0.25, 0.3154], ["F", "4e", 0, 0.25, 0.9345], ["F", "16j", 0.2008, 0.0636, 0.1181]], "relaxed_in": "r²SCAN", "starting_structure": "a calculated one from the Alexandria database"}, "values": {"sites": {"Tl": {"Vzz_1e21_V_per_m2": -14.7, "asymmetry": 0.21}, "Zn": {"Vzz_1e21_V_per_m2": -3.08, "asymmetry": 0.03, "isotope": "67Zn", "quadrupole_coupling_size_MHz": 9.07, "highest_NQR_line_MHz": 2.72}, "Sc": {"Vzz_1e21_V_per_m2": -2.01, "asymmetry": 0.83, "Vzz_axis": "along a", "isotope": "45Sc", "quadrupole_coupling_size_MHz": 10.7, "highest_NQR_line_MHz": 2.12}, "F1": {"Vzz_1e21_V_per_m2": -6.92, "asymmetry": 0.96}, "F2": {"Vzz_1e21_V_per_m2": 4.24, "asymmetry": 0.19}, "F3": {"Vzz_1e21_V_per_m2": 4.89, "asymmetry": 0.36}}}, "ground_state": {"method": "r²SCAN", "program": "dft", "energy_above_hull_meV_per_atom": 27, "magnetic_order": "none"}, "notes_on_the_results": {"notes": ["Where the asymmetry is near 1, Vzz's sign and axis say little."]}, "run_times": {"this_property": ["r²SCAN single point with electric field gradients (18 atoms, 5×5×5 k-mesh): 42 s on 4 vCPUs (Intel Xeon)."]}}